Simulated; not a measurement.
{"formula": "ZnSiN2", "space_group": "Pna2_1", "property": "relaxed structure and formation energy", "method": {"name": "r²SCAN", "program": "dft", "known_error": "On compounds other than oxides and halides in our tests, it missed measured formation enthalpies by 0.06 eV per atom and volumes by 1.6% on average. Its competing phases and elements may have used one too. Put on one zero, their energies agreed within 0.13 meV per atom in nine of ten, but about one magnetic run in fifty ended in another state."}, "notes": ["A learned potential took the relaxation's first steps, and DFT finished it. No distortion of lower symmetry was looked for, except any that an order of spins or orbitals brings, so the crystal may be unstable against one.", "The hull is built from a list of measured and predicted phases of these elements, in the same method. Most of those were relaxed by a learned potential and then loosely by DFT, which in a few left the potential's cell as it was.", "A label such as N1 counts that element's sites, in the structure's order.", "The formation energy is relative to hcp Zn, diamond Si and N₂ molecules.", "Our list of phases has no other structure of this formula, so none was compared.", "The gap in r²SCAN is typically 20 to 30% too narrow, by our tests."], "values": {"formation_energy_eV_per_atom": -0.967, "energy_above_hull_meV_per_atom": 0, "cohesive_energy_eV_per_atom": 4.9, "band_gap_eV": 3.87, "gap_is_direct": false, "least_direct_gap_eV": 4.15, "density_g_per_cm3": 4.91, "volume_Å3_per_atom": 10.28, "magnetic_order": "none", "dimensions_of_bonding": 3, "is_polar": true, "nearest_neighbours_Å": {"Si–N": 1.74, "Zn–N": 2.03}, "neighbours": {"Zn": "4 N (1 at 2.03 and 3 at 2.05 Å) [ZnN₄ tetrahedron, angles 105 to 117°]", "Si": "4 N (1 at 1.74 and 3 at 1.75 Å) [SiN₄ tetrahedron]", "N1": "2 Si at 1.74 and 1.75 Å (123° apart) and 2 Zn at 2.03 and 2.05 Å", "N2": "2 Si at 1.75 Å (121° apart) and 2 Zn at 2.05 Å"}, "shortest_distances_of_other_pairs_Å": {"Zn–Si": 3.0, "Si–Si": 3.05, "Zn–Zn": 3.05}, "lowest_mixture_of_other_formulas": [{"formula": "Si3N4", "space_group": "P6_3/m", "share_of_atoms": 0.583, "formation_energy_eV_per_atom": -1.283, "structure_is_from": "the Materials Project"}, {"formula": "Zn3N2", "space_group": "Ia-3", "share_of_atoms": 0.417, "formation_energy_eV_per_atom": -0.029, "structure_is_from": "the Materials Project"}], "energy_above_that_mixture_meV_per_atom": -206}, "structure": {"cell": {"a": 5.235, "b": 6.254, "c": 5.022}, "sites": [["Zn", "4a", 0.0836, 0.1245, 0], ["Si", "4a", 0.0727, 0.6251, 0.001], ["N", "4a", 0.0555, 0.5988, 0.3469], ["N", "4a", 0.1077, 0.1519, 0.4055]], "relaxed_in": "r²SCAN", "before_relaxation": {"source": "a calculated one from the Materials Project", "space_group": "Pna2_1", "cell": {"a": 5.239, "b": 6.252, "c": 5.025}, "sites": [["Zn", "4a", 0.0835, 0.1244, 0], ["Si", "4a", 0.0727, 0.6251, 0.0006], ["N", "4a", 0.0557, 0.5985, 0.3462], ["N", "4a", 0.108, 0.1522, 0.4054]]}}, "notes_on_the_results": {"notes": ["Through its 4 N, Zn shares corners with 4 Zn (Zn–N–Zn 97°) and 8 Si. Through its 4 N, Si shares corners with 8 Zn and 4 Si (Si–N–Si 121 to 123°).", "The relaxed crystal is itself among the listed phases, one from the Materials Project, and the Materials Project or the COD lists a sample in its space group.", "No moments survive from a start with parallel spins.", "The band gap is indirect, from the zone-boundary point k = (0, 0.5, 0.5) to Γ. The least direct gap lies at Γ. Here k is in the reciprocal axes of the conventional cell."]}, "run_times": {"relaxation_and_ground_state": ["r²SCAN single point, 2 runs (16 atoms): 12 s (72 k-points, spin-polarised) and 28 s (240 k-points) on 4 vCPUs.", "r²SCAN relaxation (16 atoms, 72 k-points, 4 steps): 12 s on 4 vCPUs (Intel Xeon 6975P-C).", "r²SCAN single point with band energies (16 atoms, 72 k-points, bands at 93 k-points): 5 s on 16 vCPUs (AMD EPYC).", "r²SCAN single point with band energies, 3 runs (16 atoms, 72 k-points): from 6 s (bands at 17 k-points) to 11 s (bands at 10 k-points) on 4 vCPUs (AMD EPYC), summing to 24 s.", "Together these used 6.4 vCPU-minutes."]}}